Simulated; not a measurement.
{"formula": "SrPrCuSe3", "space_group": "Pnma", "property": "band gap under pressure", "method": {"name": "r²SCAN+rVV10, from cells of slightly less and more volume with the shape and atoms relaxed, at 0 K", "program": "our DFT code", "known_error": "In our tests of r²SCAN on nine mostly stiff crystals without moments, the gap's dE/d ln V was on average 1.0 eV from the measured one and its dE/dP 7 meV per GPa, though a soft crystal's error per GPa can be many times that; none of those tests used our PAW files with 4f in the core."}, "notes": ["With 4f held in the core, the band edges are those of the other electrons, and the real crystal may have a 4f level between them.", "The remaining notes are on the crystal's structure and ground state.", "Pr is calculated as trivalent, with its 4f electrons held in the core, so their moment and levels are left out. Its PAW file is pslibrary's, regenerated with an added f projector that was set by agreement with VASP.", "r²SCAN+rVV10 puts Cu's and Ag's filled d levels too high, so such a compound's gap is typically 0.6 to 1.1 eV too narrow, and can close."], "caution": "Some of these results are doubtful; see the notes after them.", "structure": {"cell": {"a": 11.037, "b": 4.149, "c": 13.436}, "sites": [["Sr", "4c", 0.2138, 0.25, 0.0017], ["Pr", "4c", 0.4825, 0.25, 0.7655], ["Cu", "4c", 0.2657, 0.25, 0.2787], ["Se", "4c", 0.1033, 0.25, 0.4025], ["Se", "4c", 0.2395, 0.25, 0.672], ["Se", "4c", 0.4482, 0.25, 0.3841]], "relaxed_in": "r²SCAN+rVV10", "starting_structure": "a calculated one from the Materials Project"}, "values": {"gap_slope_with_pressure_meV_per_GPa": -15.5, "gap_slope_with_log_volume_eV": 0.77, "least_direct_gap_slope_with_log_volume_eV": 0.77, "hydrostatic_bulk_modulus_GPa": 49.8}, "ground_state": {"method": "r²SCAN+rVV10", "program": "our DFT code", "energy_above_hull_meV_per_atom": 0, "band_gap_eV": 1.22, "magnetic_order_without_4f_moments": "none"}, "notes_on_the_results": {"notes": ["With 2% less and more volume (steps of 0.02 in ln V), and the shape and atoms relaxed, the pressure changes by +1.04 and −0.95 GPa, which is a bulk modulus of 49.8 GPa. Each 1% of volume changes a by 0.26%, b by 0.24% and c by 0.50%.", "The r²SCAN+rVV10 gap changes by −17 meV when squeezed and by +14 meV when stretched, so dE/d ln V is 0.77 eV and dE/dP is −15.5 meV per GPa.", "The gap stays direct, so the least direct gap has nearly the same slope.", "A slope of under 1 eV in the volume is within the method's error, so even its sign is unsure."]}, "run_times": {"this_property": ["Our DFT code, r²SCAN+rVV10 relaxation in a fixed cell, 8 runs (24 atoms, 72 k-points): from 27 s (3 steps) to 1.9 min (4 steps) on 16 vCPUs, summing to 7.7 min.", "Our DFT code, r²SCAN+rVV10 single point with band energies, 3 runs (24 atoms, 20 k-points, bands at 24 k-points): 19 to 26 s each on 16 vCPUs (Intel Xeon), summing to 69 s.", "Together these used 2.3 vCPU-hours."]}}